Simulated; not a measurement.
{"subject": "A step of wet etching: the Si–O bond of Si(OH)₃–OB(OH)₂, attacked in water by OH⁻, with 3 further water molecules", "context": "The cluster is a free molecule that stands for one site of borosilicate glass, with no lattice to hold it. The etchant is met in TMAH, KOH and ammonia baths. Clusters and etchants are crossed systematically, so this needn't be a workable etch, and one step's rate isn't a film's etch rate.", "cluster_smiles": "OB(O)[O:2][Si:1](O)(O)O", "etchant_smiles": "[OH-:3]", "numbered_atoms": "1 is the centre, 2 leaves it, and 3 or an atom like it attacks. Protons on N, O, S and halogens are free to move, so the names are of the starting forms.", "total_charge": -1, "method": {"search": "A learned potential (OrbMol-v2), with a correction for the solvent that we fitted to DFT, searched at random for the complexes, intermediates and saddles, with protons passing directly or by way of the other molecules. It kept only paths on which the named etchant breaks the named bond, though a water may bind the centre too, and which leave the cluster's other bonds whole. So an attack by another of the molecules, on another bond or on a capping group may be faster. Most of that search ran on a quicker network that we taught to copy the potential, which then refined the lowest. All structures are closed shells, so no path by way of radicals, or of the solid's own electrons and holes, was searched.", "structures_and_vibrations": "B3LYP-D4 in PySCF, in a C-PCM continuum of water with SMD's radii (but at least 2 Å for metals), then converged the lowest candidates, followed each saddle downhill to both its ends by relaxations in short steps, and gave the vibrations, by differences of its forces. Its basis is def2-SVP on H to F, and def2-TZVP on heavier atoms without the main groups' f functions, with diffuse functions on N, chalcogens and halogens. Every structure, vibration and energy here is from DFT or beyond. ", "energies": "Final energies are single points by PySCF, in the def2-TZVPD basis with density fitting, in SMD's continuum of water at 25 °C, with SMD18's radii for Br and I and at least 2 Å for each metal. Elements past Kr have def2's scalar-relativistic core potentials, and there is no other relativity, no spin–orbit coupling and no counterpoise correction. The second continuum is C-PCM, with 1.2 times the van der Waals radii (1.32 Å for H, and at least 2.4 Å for metals) and no surface tensions. The values in a vacuum are on the same structures. There most ions with two or more negative charges don't bind their last electrons, which only the basis holds in. CCSD(T) is a composite estimate of its basis limit in a vacuum, with ωB97M-V's solvation energy added: Hartree–Fock in quadruple zeta, MP2's correlation extrapolated from triple and quadruple zeta (both by PySCF), and Psi4's DLPNO-CCSD(T) less its local MP2 in triple zeta, with its normal cut-offs, but for a tight one on pairs and looser ones on triples. The bases are jun-cc-pV(n+d)Z for H, B to F and Al to Cl, cc-pwCVnZ for the d block, and aug-cc-pwCVnZ less its highest diffuse shell for the heavier p block, with core potentials from Cu on. The d block's outer cores and the heavier p block's d shells are correlated, and other cores are frozen. On 14 small reactions of ours, the local approximation was 0.014 eV (0.6% of their mean size) from canonical CCSD(T) on average, and at most 0.04 eV (3%), and bound every complex a little too weakly.", "charges_and_bond_orders": "Charges, Wiberg's bond orders (both in intrinsic atomic orbitals) and frontier levels are ωB97M-V's in SMD. Atoms are numbered by their lines in that point's own structure, and angles are in degrees.", "free_energies": "A free energy adds to each method's energy the zero-point and thermal terms of a rigid rotor and harmonic oscillator, with Grimme's free-rotor entropy for soft modes, at 1 mol/L. Each state is the lowest arrangement that was found for it, with no symmetry number or entropy of conformers, so values are for one bond. Changes of conformer and of hydrogen bonds, the moves of protons away from an intermediate's centre or within the reactants' and products' complexes, and a metal's uptake of water are all taken to be fast.", "barriers_and_rates": "The barrier is the largest rise in free energy along the path, from the separate reactants, their complex, or any intermediate that is reached before that rise's top. B3LYP-D4, with estimated thermal terms, judges which minima off the path are so reached. But where such a minimum seemed deep enough to raise the barrier, and its way in lay within about 30 kJ/mol of that top, ωB97M-V at 25 °C settles it for all methods. Every method's barrier is along the path that is lowest by ωB97M-V, which needn't be its own lowest. Rates are Eyring's, with no tunnelling or recrossing. The continuum is that of pure water at 25 °C at every temperature, which is a rough stand-in for a hot or concentrated bath, and its own entropy is counted in the energy. Bringing molecules together costs a gas's entropy here, so a barrier from the separate reactants probably grows too fast with temperature, by roughly 15 kJ/mol in 100 K, and these rates give no reliable activation energy."}, "known_errors": "These calculations missed their check against measurements, in every method. On 31 measured rates of molecules in water, ωB97M-V's barriers are 13 kJ/mol (17%) off on average, which is over a hundredfold in rate. It orders 49 of 53 clearly different pairs of molecules' rates rightly, but its differences are about as far off as the measured ones are large. Against 19 etch rates of Si, Ge and their compounds, each taken as one site's barrier, it's 27 kJ/mol (30%) off, and orders only 16 of 21 clear pairs rightly, so it doesn't predict selectivities. Its 22 activation energies are 30 kJ/mol (51%) too low on average. No molecule tested an oxidation, fluoride's attack on Si, or any bond of Si or Ge but Si–O, and nothing tested HfO₂, ZrO₂, a low-k film or any III–V compound but AlN. For Si–O bonds, ωB97M-V's barriers are 13 kJ/mol (19%) too high on average for four methylsiloxanes with H₃O⁺ and OH⁻, but 30 (30%) too low against six etch rates of silica. Water's own path also runs in such a bath, so a barrier above water's doesn't mean that this etchant slows the step. In our own tests, three new searches in place of the one, with an earlier and less thorough way of following them up, moved 102 barriers by 4 kJ/mol (6%) on average, 13 of them by over 10, and by at most 26. Converging and vibrating the structures again in a triple-zeta basis on every atom moved 21 smaller cases' barriers by 1.2 kJ/mol (1.4%) on average, and by at most 4. The forces leave out the grid's response. Adding it, on a finer grid, moved 34 structures' free energies by 0.3 kJ/mol on average (0.4% of a typical barrier), and by at most 3.", "separate_reactants": {"about": "The zero of every level is the cluster alone at 1 mol/L, and the etchant together with its waters at 1 mol/L, each in the continuum.", "cluster": {"centre": "Si5", "centre's_charge": 1.98, "centre's_neighbours": [{"atoms": "Si5–O4", "group": "O(B), which leaves", "length_ang": 1.634, "bond_order": 0.67, "charge": -0.89, "hydrogen_bonds_accepted": 0}, {"atoms": "Si5–O6", "group": "OH", "length_ang": 1.635, "bond_order": 0.75, "charge": -0.91, "hydrogen_bonds_accepted": 0, "angle_from_the_leaving_atom": 105}, {"atoms": "Si5–O7", "group": "OH", "length_ang": 1.631, "bond_order": 0.76, "charge": -0.91, "hydrogen_bonds_accepted": 0, "angle_from_the_leaving_atom": 113}, {"atoms": "Si5–O8", "group": "OH", "length_ang": 1.629, "bond_order": 0.76, "charge": -0.91, "hydrogen_bonds_accepted": 0, "angle_from_the_leaving_atom": 109}], "highest_filled_eV": -11.565, "lowest_empty_eV": 0.49}, "etchant_with_its_waters": {"molecules": "OH⁻ + 3 H₂O", "highest_filled_eV": -9.85}}, "mechanism": "associative: the centre takes a new group, and the bond breaks afterwards", "lowest_path_found": [{"point": "the reactants' complex", "molecules": "BSiH₄O₆⁻ + 4 H₂O", "free_energy_at_25_C_kJ_per_mol": {"ωB97M-V": -26.6, "PBE0-D3(BJ)": -31.3, "r²SCAN-D4": -33.6, "LC-ωPBE-D3(BJ)": -22.7, "CCSD(T)": -27.3, "ωB97M-V in C-PCM": -34.2}, "energy_without_thermal_terms_by_ωB97M-V_kJ_per_mol": -103.3, "centre": "Si5", "centre's_charge": 1.89, "centre's_neighbours": [{"atoms": "Si5–O4", "group": "O(B), which leaves", "length_ang": 1.683, "bond_order": 0.6, "charge": -0.9, "hydrogen_bonds_accepted": 0}, {"atoms": "Si5–O6", "group": "OH", "length_ang": 1.641, "bond_order": 0.75, "charge": -0.94, "hydrogen_bonds_accepted": 0, "angle_from_the_leaving_atom": 107}, {"atoms": "Si5–O7", "group": "OH", "length_ang": 1.642, "bond_order": 0.75, "charge": -0.94, "hydrogen_bonds_accepted": 0, "angle_from_the_leaving_atom": 107}, {"atoms": "Si5–O8", "group": "O", "length_ang": 1.597, "bond_order": 0.9, "charge": -1.06, "hydrogen_bonds_accepted": 3, "angle_from_the_leaving_atom": 107}]}, {"point": "saddle 1", "what": "Between the two ends of its descents, Si5–O11 forms and H14 moves from O11 to O3.", "unstable_mode_per_cm": "516i", "that_mode_mostly_changes": ["O3–H14", "O11–H14"], "free_energy_at_25_C_kJ_per_mol": {"ωB97M-V": 29.9, "PBE0-D3(BJ)": 28.7, "r²SCAN-D4": 23.4, "LC-ωPBE-D3(BJ)": 33.8, "CCSD(T)": 32.4, "ωB97M-V in C-PCM": 25.3}, "energy_without_thermal_terms_by_ωB97M-V_kJ_per_mol": -42.9, "centre": "Si5", "centre's_charge": 1.88, "centre's_neighbours": [{"atoms": "Si5–O4", "group": "O(B), which leaves", "length_ang": 1.675, "bond_order": 0.64, "charge": -0.88, "hydrogen_bonds_accepted": 0}, {"atoms": "Si5–O6", "group": "OH", "length_ang": 1.675, "bond_order": 0.7, "charge": -0.93, "hydrogen_bonds_accepted": 0, "angle_from_the_leaving_atom": 118}, {"atoms": "Si5–O7", "group": "OH", "length_ang": 1.668, "bond_order": 0.72, "charge": -0.94, "hydrogen_bonds_accepted": 0, "angle_from_the_leaving_atom": 116}, {"atoms": "Si5–O8", "group": "OH", "length_ang": 1.719, "bond_order": 0.61, "charge": -0.96, "hydrogen_bonds_accepted": 0, "angle_from_the_leaving_atom": 96}, {"atoms": "Si5–O11", "group": "OH₂", "length_ang": 2.016, "bond_order": 0.36, "charge": -0.81, "hydrogen_bonds_accepted": 0, "angle_from_the_leaving_atom": 88}], "other_changing_bonds": [{"atoms": "O3–H14", "length_ang": 1.265, "bond_order": 0.35}, {"atoms": "O11–H14", "length_ang": 1.152, "bond_order": 0.48}]}, {"point": "intermediate 1", "what": "an adduct", "molecules": "BSiH₆O₇⁻ + 3 H₂O", "free_energy_at_25_C_kJ_per_mol": {"ωB97M-V": -1.7, "PBE0-D3(BJ)": 3.4, "r²SCAN-D4": -2.8, "LC-ωPBE-D3(BJ)": 5.1, "CCSD(T)": 0.0, "ωB97M-V in C-PCM": -8.3}, "energy_without_thermal_terms_by_ωB97M-V_kJ_per_mol": -88.7, "centre": "Si5", "centre's_charge": 1.87, "centre's_neighbours": [{"atoms": "Si5–O4", "group": "O(B), which leaves", "length_ang": 1.679, "bond_order": 0.61, "charge": -0.89, "hydrogen_bonds_accepted": 0}, {"atoms": "Si5–O6", "group": "OH", "length_ang": 1.782, "bond_order": 0.55, "charge": -0.91, "hydrogen_bonds_accepted": 1, "angle_from_the_leaving_atom": 92}, {"atoms": "Si5–O7", "group": "OH", "length_ang": 1.691, "bond_order": 0.69, "charge": -0.93, "hydrogen_bonds_accepted": 0, "angle_from_the_leaving_atom": 120}, {"atoms": "Si5–O8", "group": "OH", "length_ang": 1.69, "bond_order": 0.69, "charge": -0.93, "hydrogen_bonds_accepted": 0, "angle_from_the_leaving_atom": 119}, {"atoms": "Si5–O10", "group": "OH", "length_ang": 1.801, "bond_order": 0.51, "charge": -0.86, "hydrogen_bonds_accepted": 2, "angle_from_the_leaving_atom": 86}]}, {"point": "saddle 2", "what": "Between the two ends of its descents, Si5–O4 breaks.", "unstable_mode_per_cm": "173i", "that_mode_mostly_changes": ["O4–Si5"], "free_energy_at_25_C_kJ_per_mol": {"ωB97M-V": 14.9, "PBE0-D3(BJ)": 20.7, "r²SCAN-D4": 14.9, "LC-ωPBE-D3(BJ)": 24.7, "CCSD(T)": 17.0, "ωB97M-V in C-PCM": 9.4}, "energy_without_thermal_terms_by_ωB97M-V_kJ_per_mol": -68.1, "centre": "Si5", "centre's_charge": 1.89, "centre's_neighbours": [{"atoms": "Si5–O4", "group": "O(B), which leaves", "length_ang": 2.264, "bond_order": 0.23, "charge": -0.88, "hydrogen_bonds_accepted": 1}, {"atoms": "Si5–O6", "group": "OH", "length_ang": 1.648, "bond_order": 0.75, "charge": -0.93, "hydrogen_bonds_accepted": 0, "angle_from_the_leaving_atom": 87}, {"atoms": "Si5–O7", "group": "OH", "length_ang": 1.683, "bond_order": 0.66, "charge": -0.95, "hydrogen_bonds_accepted": 0, "angle_from_the_leaving_atom": 172}, {"atoms": "Si5–O8", "group": "OH", "length_ang": 1.669, "bond_order": 0.68, "charge": -0.89, "hydrogen_bonds_accepted": 1, "angle_from_the_leaving_atom": 79}, {"atoms": "Si5–O9", "group": "OH", "length_ang": 1.661, "bond_order": 0.72, "charge": -0.93, "hydrogen_bonds_accepted": 0, "angle_from_the_leaving_atom": 81}]}, {"point": "the products' complex", "molecules": "SiH₃O₄⁻ + BH₃O₃ + 3 H₂O", "free_energy_at_25_C_kJ_per_mol": {"ωB97M-V": -28.0, "PBE0-D3(BJ)": -31.9, "r²SCAN-D4": -33.4, "LC-ωPBE-D3(BJ)": -24.8, "CCSD(T)": -29.6, "ωB97M-V in C-PCM": -32.9}, "energy_without_thermal_terms_by_ωB97M-V_kJ_per_mol": -96.7, "centre": "Si5", "centre's_charge": 1.89, "centre's_neighbours": [{"atoms": "Si5–O4", "group": "OH(B), which leaves", "length_ang": 3.863, "bond_order": 0, "charge": -0.79, "hydrogen_bonds_accepted": 0}, {"atoms": "Si5–O6", "group": "OH", "length_ang": 1.641, "bond_order": 0.75, "charge": -0.95, "hydrogen_bonds_accepted": 0}, {"atoms": "Si5–O7", "group": "OH", "length_ang": 1.673, "bond_order": 0.66, "charge": -0.89, "hydrogen_bonds_accepted": 1}, {"atoms": "Si5–O8", "group": "OH", "length_ang": 1.656, "bond_order": 0.71, "charge": -0.93, "hydrogen_bonds_accepted": 0}, {"atoms": "Si5–O9", "group": "O", "length_ang": 1.588, "bond_order": 0.92, "charge": -1.04, "hydrogen_bonds_accepted": 3}], "imaginary_modes_counted_as_real_per_cm": ["12i"]}], "barrier": {"at_25_C_kJ_per_mol": {"ωB97M-V": 56.6, "PBE0-D3(BJ)": 60.1, "r²SCAN-D4": 57.0, "LC-ωPBE-D3(BJ)": 56.5, "CCSD(T)": 59.7, "ωB97M-V in C-PCM": 59.5}, "range_over_the_methods_kJ_per_mol": 3.6, "that_range_as_percent_of_ωB97M-V's_barrier": 6, "by_ωB97M-V_it_runs": "from the reactants' complex to saddle 1", "its_parts_by_ωB97M-V_kJ_per_mol": {"energy_in_a_vacuum": 91.4, "the_continuum": -31.0, "zero_point_energy": -7.7, "thermal_enthalpy": -2.3, "minus_T_times_entropy": 6.1}, "the_same_rise_by_the_structures'_B3LYP-D4_kJ_per_mol": 72.5}, "rates": [{"celsius": 25, "barrier_by_ωB97M-V_kJ_per_mol": 56.6, "log10_of_the_rate_per_second_with_1_mol_per_L_of_etchant": {"ωB97M-V": 2.9, "PBE0-D3(BJ)": 2.3, "r²SCAN-D4": 2.8, "LC-ωPBE-D3(BJ)": 2.9, "CCSD(T)": 2.3, "ωB97M-V in C-PCM": 2.4}, "log10_of_the_dilute_rate_constant_from_the_separate_reactants_by_ωB97M-V_L_per_mol_s": 7.6}, {"celsius": 80, "barrier_by_ωB97M-V_kJ_per_mol": 57.5, "log10_of_the_rate_per_second_with_1_mol_per_L_of_etchant": {"ωB97M-V": 4.4, "PBE0-D3(BJ)": 3.8, "r²SCAN-D4": 4.3, "LC-ωPBE-D3(BJ)": 4.4, "CCSD(T)": 3.9, "ωB97M-V in C-PCM": 3.9}}], "net_reaction": {"about": "That bond's reaction with the neutral reagent, between separate molecules in the continuum with no explicit water, each at 1 mol/L but for water, which is pure. Against eight measured equilibria, ωB97M-V's net reactions are 28 kJ/mol (109%) too favourable for the four in which HF replaces a borate's OH, and 6 (47%) off on average for the rest.", "smiles": "O + OB(O)O[Si](O)(O)O >> OB(O)O + O[Si](O)(O)O", "free_energy_at_25_C_kJ_per_mol": {"ωB97M-V": -10.5, "PBE0-D3(BJ)": -11.5, "r²SCAN-D4": -11.2, "LC-ωPBE-D3(BJ)": -10.7, "CCSD(T)": -9.6, "ωB97M-V in C-PCM": -9.5}, "energy_without_thermal_terms_by_ωB97M-V_kJ_per_mol": 4.2}, "other_saddles_or_held_points": {"about": "These are the structures' own B3LYP-D4 energies, with no thermal terms, above the reactants' complex. None is on the paths above.", "list": [{"between": ["intermediate 1", "an adduct"], "is_a_saddle": true, "energy_kJ_per_mol": 78.8, "changing_bonds_ang": ["O–H 1.25", "O–H 1.16"]}]}, "starts_in_the_search": 8079, "series": ["Si(OH)₃ bound to a glass's dopant through O, in which what changes is the group that leaves", "Si(OH)₃–OB(OH)₂ with each etchant"], "structures_ang": {"the separate cluster": ["O 2.422 1.452 0.560", "B 1.533 0.458 0.258", "O 1.956 -0.838 0.142", "O 0.203 0.745 0.060", "Si -1.135 -0.137 -0.262", "O -1.400 -1.011 1.094", "O -0.992 -1.056 -1.603", "O -2.360 0.864 -0.652", "H 2.009 2.328 0.617", "H 2.907 -0.954 0.293", "H -2.158 -1.614 1.121", "H -0.351 -1.783 -1.606", "H -2.633 1.546 -0.021"], "the reactants' complex": ["O -0.282 0.141 2.289", "B -1.371 0.794 1.775", "O -2.280 1.307 2.672", "O -1.566 0.943 0.422", "Si -0.585 0.397 -0.831", "O -1.527 -0.496 -1.835", "O -0.205 1.705 -1.748", "O 0.652 -0.371 -0.172", "O -1.924 -3.059 -0.971", "O 2.931 0.888 0.158", "O 0.591 -2.988 0.059", "O 1.797 3.220 -0.673", "H 0.271 -0.170 1.522", "H -3.020 1.751 2.233", "H -1.727 -1.424 -1.556", "H 0.473 2.320 -1.372", "H -1.018 -3.164 -0.577", "H 0.645 -1.984 -0.010", "H 2.084 0.363 0.006", "H 3.564 0.549 -0.492", "H 0.630 -3.180 1.008", "H -1.963 -3.701 -1.696", "H 1.528 3.721 0.112", "H 2.300 2.439 -0.323"], "saddle 1": ["O -0.716 0.002 -3.210", "B -0.124 -0.396 -2.013", "O 1.040 0.116 -1.565", "O -0.833 -1.364 -1.321", "Si -0.697 -2.167 0.142", "O 0.329 -3.489 0.236", "O -1.391 -1.423 1.464", "O -2.029 -3.222 -0.120", "O -0.093 3.067 1.215", "O 1.105 2.757 -1.208", "O 0.978 -1.104 0.500", "O 0.157 0.678 2.456", "H -0.183 0.672 -3.662", "H 1.134 -0.464 -0.445", "H 1.239 -3.222 0.424", "H -0.921 -0.671 1.879", "H -2.870 -2.757 -0.218", "H -1.019 3.282 1.029", "H 0.450 0.815 3.369", "H 1.124 1.772 -1.378", "H 0.893 -0.469 1.243", "H 2.034 3.032 -1.191", "H 0.057 1.580 2.050", "H 0.336 2.976 0.323"], "intermediate 1": ["O -0.836 -1.549 -2.641", "B -1.195 -0.826 -1.529", "O -2.532 -0.702 -1.243", "O -0.271 -0.234 -0.711", "Si 1.394 -0.205 -0.498", "O 1.659 -0.985 -2.078", "O 2.182 -1.499 0.254", "O 2.254 1.174 -0.965", "O -0.795 -0.710 2.581", "O 1.058 0.587 1.084", "O -2.784 0.646 1.137", "O -0.773 2.583 0.876", "H 0.157 -1.521 -2.676", "H -2.675 -0.200 -0.400", "H 2.441 -1.553 -2.109", "H 2.213 -1.423 1.218", "H 2.612 1.085 -1.860", "H -0.716 -1.652 2.368", "H 1.848 0.910 1.540", "H -0.073 -0.269 2.059", "H -2.201 1.426 0.985", "H -2.211 0.071 1.695", "H -0.067 1.884 0.923", "H -0.689 2.962 -0.011"], "saddle 2": ["O 2.556 0.798 1.561", "B 1.227 1.124 1.228", "O 0.675 2.180 1.938", "O 0.612 0.414 0.281", "Si 1.065 -1.625 -0.593", "O 2.442 -1.621 0.314", "O 1.167 -3.158 -1.282", "O -0.382 -1.936 0.180", "O 1.070 -0.729 -1.991", "O -2.693 -1.424 -1.316", "O -2.020 2.634 1.421", "O -1.660 1.211 -0.843", "H 2.910 1.289 2.317", "H -0.273 2.347 1.726", "H 2.630 -0.802 0.820", "H 1.913 -3.293 -1.882", "H -0.612 -1.182 0.747", "H 1.012 0.220 -1.800", "H -1.888 -1.755 -0.859", "H -2.577 -1.685 -2.242", "H -2.047 2.142 0.559", "H -2.204 3.558 1.192", "H -0.792 0.917 -0.435", "H -2.130 0.375 -1.041"], "the products' complex": ["O -4.335 -0.488 -0.039", "B -2.987 -0.400 0.264", "O -2.266 0.496 -0.465", "O -2.489 -1.207 1.257", "Si 1.089 0.244 1.167", "O 2.599 -0.348 0.919", "O 0.135 -0.915 1.904", "O 1.395 1.444 2.268", "O 0.300 0.695 -0.136", "O 0.831 -0.479 -2.442", "O 2.851 -1.904 -1.304", "O 0.405 3.209 -1.028", "H -4.799 -1.133 0.514", "H -1.274 0.540 -0.279", "H 2.719 -0.958 0.147", "H 0.420 -1.272 2.758", "H 0.632 1.938 2.599", "H 1.152 0.208 -3.045", "H 0.618 0.001 -1.585", "H -1.531 -1.091 1.467", "H 2.546 -2.815 -1.178", "H 2.131 -1.458 -1.822", "H -0.511 3.421 -1.258", "H 0.368 2.273 -0.682"]}, "run_times": ["search by a learned potential (OrbMol-v2) plus a model of solvation (24 atoms): 561 s on 32 vCPUs (Intel Xeon).", "convergence of saddles, with the descents to their ends, by B3LYP-D4 in C-PCM water, in PySCF, 4 runs (24 atoms): 485 to 1,068 s each on 8 vCPUs (AMD EPYC).", "relaxation of the lowest candidates by B3LYP-D4 in C-PCM water, in PySCF, 3 runs (24 atoms): 313 to 319 s each on 8 vCPUs (AMD EPYC).", "vibrations by B3LYP-D4 in C-PCM water, in PySCF, 6 runs (13 to 24 atoms): 165 to 696 s each on 16 vCPUs (AMD EPYC).", "search by a learned potential (OrbMol-v2) plus a model of solvation, 2 runs (11 to 13 atoms): 172 to 298 s each on 16 vCPUs (AMD EPYC).", "relaxation of the lowest candidates by B3LYP-D4 in C-PCM water, in PySCF, 5 runs (3 to 13 atoms): 17 to 233 s each on 4 vCPUs (AMD EPYC).", "vibrations by B3LYP-D4 in C-PCM water, in PySCF, 4 runs (3 to 11 atoms): 7 to 101 s each on 4 vCPUs (AMD EPYC).", "search by a learned potential (OrbMol-v2) plus a model of solvation, 3 runs (3 to 9 atoms): 10 to 208 s each on 4 vCPUs (AMD EPYC).", "def2-TZVPD single points in PySCF, in four functionals in SMD water, and in ωB97M-V also in C-PCM and a vacuum, 10 runs (3 to 24 atoms): 18 to 1,276 s each on 4 vCPUs (AMD EPYC, Intel Xeon)."]}